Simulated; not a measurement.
{"formula": "LaNi", "space_group": "Cmcm", "property": "relaxed structure and ground state", "method": {"name": "vdW-DF3-opt2", "program": "VASP 6.6.1", "in_general": "The crystal is relaxed with density functional theory in VASP, a plane-wave PAW code, using vdW-DF3-opt2, a nonlocal van der Waals functional, with spin. DFT starts from a learned potential's guess (PET-MAD or PET-OMat) where that lies near the starting structure, and from the starting structure too where the guess goes far. A few collinear magnetic orders are tried wherever a moment survives, and the relaxation keeps the starting symmetry unless such an order lowers it. All this is at 0 K, for perfectly ordered crystals, without zero-point energy, spin–orbit coupling or a Hubbard U. VASP gives the energies, forces and stresses, and our own optimiser moves the atoms and the cell, with the stress corrected for the finite cutoff."}, "values": {"volume_Å3_per_atom": 22.21, "density_g_per_cm3": 7.39, "formation_energy_eV_per_atom": -0.358, "band_gap_eV": 0.0, "magnetic_order": "none"}, "structure": {"cell": {"a": 3.814, "b": 10.724, "c": 4.345}, "sites": [["La", "4c", 0, 0.1345, 0.25], ["Ni", "4c", 0, 0.422, 0.25]], "relaxed_in": "vdW-DF3-opt2", "starting_structure": "a calculated one from the Materials Project", "before_relaxation": {"space_group": "Cmcm", "cell": {"a": 3.81, "b": 10.904, "c": 4.363}, "sites": [["La", "4c", 0, 0.1335, 0.25], ["Ni", "4c", 0, 0.4272, 0.25]]}}, "notes_on_the_results": {"notes": ["Relaxed LaNi: space group Cmcm, 4 atoms in the primitive cell, 22.21 Å³ per atom, 7.39 g/cm³", "Neighbours: La has 7 Ni (4 at 2.95, 2 at 2.97 and 1 at 3.08 Å) and 8 La (2 at 3.61 and 6 at 3.81 Å). Ni has 2 Ni at 2.74 Å and 7 La (4 at 2.95, 2 at 2.97 and 1 at 3.08 Å).", "Formation energy: −0.358 eV per atom, from double hcp La (space group P6_3/mmc) and ferromagnetic fcc Ni (space group Fm-3m).", "Magnetism: no moments. No lower state came from starting with parallel or opposed spins.", "Band gap (vdW-DF3-opt2): none, so it is a metal. The density of states at the Fermi level, averaged over about 0.1 eV, is 0.80 per eV per atom."]}, "run_times": {"this_calculation": ["VASP, vdW-DF3-opt2 single point, 11 runs (light settings): from 44 s (4 atoms, 75 k-points, spin-polarised) to 5.1 min (8 atoms, 144 k-points, spin-polarised) on 16 vCPUs, summing to 28 min.", "The learned potential PET-OMat, finite-difference Hessian to precondition DFT's relaxation, 2 runs (4 atoms): 12 s each on 4 vCPUs (AMD EPYC).", "VASP, vdW-DF3-opt2 relaxation, 2 runs (4 atoms): 5.5 min (200 k-points, 6 steps) and 11 min (1,200 k-points, 5 steps) on 16 vCPUs.", "VASP, vdW-DF3-opt2 single point with band energies (4 atoms, 480 k-points, bands at 238 k-points): 3.5 min on 16 vCPUs (AMD EPYC).", "Together these used 13 vCPU-hours."]}}